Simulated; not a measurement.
{"material": "amorphous Zn₇₂Sn₁₆Al₁₂ oxide", "family": "amorphous oxide semiconductors", "design": {"base": "Zn", "second": "Sn", "second_percent": 16, "third": "Al", "third_percent": 12, "fourth": null, "fourth_percent": 0}, "nominal_atomic_percent": {"Al": 5.41, "O": 54.95, "Sn": 7.21, "Zn": 32.43}, "method": "One cell of this glass, which learned potentials quenched from the melt and DFT then relaxed. One cell's values scatter about the glass's. Springs kept the hot anions from pairing. So fast a quench leaves more disorder than a real glass has, and the composition may really crystallise or unmix. VASP then calculated the cells in r²SCAN+rVV10 at one k-point, without spin. A cell counts as relaxed if no force is over 0.15 eV/Å. A learned potential proposes how the ions follow a strain or a field, and directions in which it slides are pinned. That can leave one cell's modulus a fifth too high. The moduli are Voigt's averages, an upper bound. Neighbours are counted within 1.32 times the cation's usual distance to its three nearest anions, and their means are over the cations. The mean bond length averages each kind of bond's median. The formation energy is from the elements' crystals and molecules, whose runs had their own cutoff and k-meshes, with no correction. The electrons' responses are plain r²SCAN's. ε∞ is from our DFT code, by perturbation theory on a 3×3×3 mesh, with the cells as VASP had relaxed them. The ions' part of κ is VASP's, with Born charges from a finite field at one k-point. The spectrum is VASP's, of independent electrons on a 3×3×3 mesh, with the empty bands raised by HSE06's shift. Tauc's line is fitted where α is 30,000 to 200,000 per cm, and no gap is given where it ends well below the cells' lowest transitions. The index is at 633 nm, from our DFT code's ε∞, with that spectrum's dispersion.", "check_against_measurements": {"summary": "Against measurements on dense films and bulk glasses of oxides and oxynitrides, this method's mean error, and its root-mean-square error in a change, were: density 1% low and 5% (45 cases); Young's modulus 18% low and 21% (29 cases); index 1% high and 3% (34 cases); dielectric constant κ 3% low and 37% (76 cases); Tauc gap 13% low and 23% (31 cases, and 1 with no value). Over amorphous materials of all sorts, they were 1% high and 2% for 50 bond lengths, and 1% high and 13% for 53 coordination numbers. No formation energy or thermal conductivity was compared. Those cases had ε∞ from VASP's finite field at one k-point, so the index and κ with our DFT code's ε∞ haven't been compared with measurements.", "properties": {"density": {"bar": "met", "least_change_taken_as_resolved": "12%"}, "Young's modulus": {"bar": "missed, with an error in a change of 21% (23% among films), against a bar of 11% and 64% for predicting no change", "least_change_taken_as_resolved": "26%"}, "refractive index": {"bar": "missed, with an error in a change of 4.1% among films, against a bar of 3.5% and 19% for predicting no change", "least_change_taken_as_resolved": "7%"}, "dielectric constant κ": {"bar": "missed, with an error in a change of 37% (45% among films), against a bar of 15% and 90% for predicting no change", "least_change_taken_as_resolved": "57%"}, "mean bond length": {"bar": "missed, with an error in a change of 2.7% among films, against a bar of 2% and 22% for predicting no change", "least_change_taken_as_resolved": "4%"}, "mean coordination number": {"bar": "missed, with an error in a change of 13% (15% among films), against a bar of 10% and 69% for predicting no change", "least_change_taken_as_resolved": "17%"}}}, "atoms_in_the_cell": {"Al": 6, "O": 56, "Sn": 7, "Zn": 33}, "density_g_per_cm3": 5.324, "youngs_modulus_gpa": 95.755, "mean_coordination": 4.37, "mean_bond_length_angstrom": 1.983, "formation_energy_ev_per_atom": -1.821, "static_dielectric_constant": 12.651, "refractive_index": 2.013, "bulk_modulus_gpa": 84.238, "shear_modulus_gpa": 36.533, "electronic_dielectric_constant": 3.869, "hse06_gap_between_levels_at_gamma_ev": 2.311, "failures": [], "structure_from_the_learned_potential": {"cubic_cell_side_angstrom": 10.836, "positions_angstrom": {"Al": [[2.043, 8.271, 0.68], [7.69, 5.409, 2.643], [6.732, 2.276, 9.072], [10.168, 6.187, 4.601], [3.956, 9.027, 2.813], [0.455, 7.663, 9.145]], "O": [[0.7, 5.616, 3.75], [3.237, 8.063, 10.197], [3.75, 0.013, 8.692], [2.602, 4.063, 10.238], [6.094, 5.573, 3.461], [7.495, 4.066, 1.556], [4.593, 5.282, 0.938], [9.29, 0.241, 4.664], [1.2, 1.365, 8.187], [1.509, 3.646, 1.997], [7.947, 6.981, 1.923], [7.511, 5.742, 10.049], [4.786, 5.834, 9.051], [2.37, 9.272, 2.07], [9.643, 7.148, 8.91], [6.408, 3.574, 5.14], [5.139, 8.485, 1.643], [10.294, 6.047, 6.36], [10.167, 5.365, 0.467], [9.171, 9.457, 7.076], [10.499, 10.818, 1.856], [5.878, 2.656, 10.553], [9.917, 2.426, 3.015], [9.599, 1.608, 6.817], [9.909, 7.865, 4.21], [4.324, 10.423, 3.794], [8.634, 5.338, 4.173], [3.915, 8.853, 6.641], [0.527, 8.546, 10.686], [1.109, 9.893, 5.177], [2.067, 6.628, 6.129], [6.448, 8.647, 8.264], [10.635, 4.076, 8.429], [1.211, 8.817, 7.994], [3.87, 7.516, 3.743], [8.321, 8.949, 10.741], [7.64, 5.795, 7.329], [7.065, 1.461, 2.906], [5.106, 6.034, 6.275], [7.238, 7.559, 5.391], [7.098, 0.591, 8.632], [2.249, 1.326, 0.639], [3.716, 1.579, 5.673], [1.462, 6.199, 8.974], [8.352, 3.031, 9.271], [9.865, 0.128, 9.365], [2.105, 6.566, 1.09], [5.71, 2.958, 7.838], [2.75, 4.133, 7.202], [10.509, 2.583, 10.805], [3.485, 4.372, 4.19], [6.265, 0.234, 5.838], [0.842, 3.239, 5.615], [4.423, 2.468, 2.391], [7.553, 9.703, 2.878], [1.428, 1.274, 3.587]], "Sn": [[3.574, 6.092, 5.03], [10.478, 1.834, 4.87], [10.11, 2.076, 8.771], [3.277, 5.967, 10.334], [6.957, 5.471, 5.463], [1.054, 5.166, 7.203], [0.6, 1.858, 1.691]], "Zn": [[10.069, 9.389, 5.28], [1.634, 3.92, 3.924], [1.086, 10.13, 3.242], [6.165, 4.618, 0.028], [8.872, 6.928, 0.059], [6.286, 10.834, 3.843], [0.673, 5.535, 1.866], [5.532, 10.374, 8.564], [8.187, 9.697, 8.929], [3.246, 3.192, 1.022], [5.655, 2.119, 6.127], [6.232, 2.14, 1.459], [8.996, 3.726, 0.49], [3.17, 9.005, 8.555], [5.73, 8.125, 6.464], [1.951, 8.528, 6.119], [6.972, 8.789, 1.255], [0.716, 4.413, 10.24], [4.979, 6.628, 2.205], [0.12, 10.387, 7.813], [6.453, 6.793, 8.829], [8.741, 0.539, 2.746], [8.098, 0.313, 6.474], [2.5, 1.039, 9.672], [8.076, 8.078, 3.674], [10.011, 9.916, 0.234], [2.3, 2.285, 6.776], [4.567, 4.465, 7.758], [8.799, 4.999, 8.674], [4.188, 10.569, 5.867], [5.268, 3.707, 3.585], [3.406, 1.403, 3.669], [8.873, 7.423, 7.08]]}}, "structure_relaxed_by_dft": {"cubic_cell_side_angstrom": 10.807, "positions_angstrom": {"Al": [[2.031, 8.253, 0.686], [7.689, 5.37, 2.632], [6.707, 2.274, 9.045], [10.173, 6.194, 4.574], [3.932, 8.995, 2.819], [0.449, 7.633, 9.122]], "O": [[0.767, 5.626, 3.763], [3.223, 8.05, 10.173], [3.727, 0.025, 8.629], [2.604, 4.037, 10.192], [6.097, 5.537, 3.461], [7.461, 4.03, 1.551], [4.568, 5.255, 0.937], [9.262, 0.255, 4.655], [1.176, 1.352, 8.146], [1.515, 3.644, 1.985], [7.922, 6.949, 1.917], [7.486, 5.733, 10.035], [4.765, 5.846, 9.016], [2.338, 9.234, 2.096], [9.607, 7.121, 8.885], [6.489, 3.521, 5.113], [5.109, 8.458, 1.64], [10.269, 6.063, 6.332], [10.134, 5.348, 0.478], [9.16, 9.442, 7.052], [10.459, 10.801, 1.864], [5.83, 2.641, 10.515], [9.866, 2.462, 3.002], [9.511, 1.671, 6.798], [9.922, 7.868, 4.141], [4.296, 10.392, 3.795], [8.65, 5.325, 4.15], [3.911, 8.808, 6.623], [0.511, 8.514, 10.664], [1.115, 9.885, 5.198], [2.083, 6.592, 6.144], [6.438, 8.632, 8.228], [10.594, 4.067, 8.41], [1.21, 8.774, 7.973], [3.881, 7.49, 3.755], [8.291, 8.931, 10.72], [7.621, 5.772, 7.318], [7.029, 1.468, 2.919], [5.108, 5.991, 6.247], [7.249, 7.533, 5.374], [7.093, 0.598, 8.598], [2.241, 1.32, 0.642], [3.703, 1.576, 5.654], [1.455, 6.17, 8.954], [8.319, 3.029, 9.276], [9.84, 0.124, 9.335], [2.1, 6.546, 1.086], [5.695, 2.959, 7.81], [2.743, 4.11, 7.185], [10.485, 2.571, 10.775], [3.515, 4.321, 4.192], [6.228, 0.209, 5.845], [0.814, 3.275, 5.614], [4.415, 2.446, 2.38], [7.523, 9.679, 2.869], [1.399, 1.3, 3.6]], "Sn": [[3.562, 6.05, 5.016], [10.391, 1.889, 4.869], [10.07, 2.072, 8.749], [3.262, 5.95, 10.299], [6.964, 5.436, 5.453], [1.04, 5.131, 7.172], [0.593, 1.863, 1.692]], "Zn": [[10.034, 9.37, 5.257], [1.659, 3.888, 3.911], [1.061, 10.112, 3.257], [6.14, 4.606, 0.025], [8.856, 6.924, 0.073], [6.256, 10.792, 3.845], [0.675, 5.516, 1.875], [5.514, 10.372, 8.47], [8.164, 9.669, 8.91], [3.262, 3.19, 1.011], [5.633, 2.114, 6.102], [6.219, 2.131, 1.444], [8.956, 3.71, 0.465], [3.177, 8.964, 8.518], [5.723, 8.09, 6.427], [1.936, 8.48, 6.096], [6.932, 8.771, 1.241], [0.717, 4.397, 10.218], [4.978, 6.593, 2.212], [0.148, 10.354, 7.789], [6.436, 6.789, 8.816], [8.701, 0.545, 2.738], [8.063, 0.314, 6.464], [2.496, 1.051, 9.64], [8.062, 8.046, 3.642], [9.983, 9.903, 0.239], [2.292, 2.271, 6.754], [4.556, 4.467, 7.729], [8.785, 5.007, 8.664], [4.142, 10.53, 5.854], [5.3, 3.655, 3.577], [3.385, 1.4, 3.655], [8.835, 7.416, 7.052]]}}, "run_times": ["r²SCAN response to a field in our DFT code, 4 runs (98 to 102 atoms): 26 to 33 s each on one H100."]}